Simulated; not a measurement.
{"formula": "Ni3Cu4Zn2", "space_group": "C2/m", "property": "relaxed structure and formation energy", "method": {"name": "r²SCAN", "program": "dft", "known_error": "On alloys and other crystals with few anions or none in our tests, it missed measured formation enthalpies by 0.05 eV per atom and volumes by 1.5% on average. Its competing phases and elements may have used any of our builds. Put on one zero, their energies agreed within 0.13 meV per atom in nine of ten, but about one magnetic run in fifty ended in another state."}, "notes": ["A learned potential took the relaxation's first steps, and DFT finished it. No distortion of lower symmetry was looked for, except any that an order of spins or orbitals brings, so the crystal may be unstable against one.", "The hull is built from a list of measured and predicted phases of these elements, in the same method. Most of those were relaxed by a learned potential and then loosely by DFT, which in a few left the potential's cell as it was.", "In our tests the cohesive energies of 22 transition metals missed by 0.4 eV per atom on average, and a compound carries its elements' errors in proportion.", "The states at the Fermi level are averaged over about 0.1 eV.", "A label such as Ni1 counts that element's sites, in the structure's order.", "The formation energy is relative to ferromagnetic fcc Ni, fcc Cu and hcp Zn.", "Our list of phases has no other structure of this formula, so none was compared."], "structure": {"cell": {"a": 7.977, "b": 3.586, "c": 7.567, "beta": 108.77}, "sites": [["Ni", "2a", 0, 0, 0], ["Ni", "4i", 0.3346, 0, 0.4451], ["Cu", "4i", 0.0023, 0, 0.3373], ["Cu", "4i", 0.3341, 0, 0.111], ["Zn", "4i", 0.3319, 0, 0.7745]], "relaxed_in": "r²SCAN", "before_relaxation": {"source": "a calculated one from the Alexandria database", "space_group": "C2/m", "cell": {"a": 8.102, "b": 3.619, "c": 7.703, "beta": 108.67}, "sites": [["Ni", "2a", 0, 0, 0], ["Ni", "4i", 0.3349, 0, 0.4452], ["Cu", "4i", 0.0026, 0, 0.3375], ["Cu", "4i", 0.3342, 0, 0.1109], ["Zn", "4i", 0.3318, 0, 0.7744]]}}, "values": {"formation_energy_eV_per_atom": -0.066, "energy_above_hull_meV_per_atom": 47, "cohesive_energy_eV_per_atom": 3.67, "band_gap_eV": 0.0, "states_at_fermi_level_per_eV_per_atom": 0.51, "unenhanced_sommerfeld_coefficient_mJ_per_K2_per_mol_of_atoms": 1.2, "density_g_per_cm3": 9.09, "volume_Å3_per_atom": 11.39, "magnetic_order": "none", "dimensions_of_bonding": 3, "is_polar": false, "nearest_neighbours_Å": {"Cu–Cu": 2.47, "Ni–Cu": 2.5, "Ni–Ni": 2.5, "Ni–Zn": 2.5, "Cu–Zn": 2.52}, "neighbours": {"Ni1": "8 Cu (2 at 2.52, 4 at 2.53 and 2 at 2.55 Å) and 4 Zn at 2.54 Å [cuboctahedron]", "Ni2": "3 Ni (1 at 2.50 and 2 at 2.54 Å), 6 Cu at 2.50 to 2.53 Å and 3 Zn (1 at 2.50 and 2 at 2.51 Å) [cuboctahedron]", "Cu1": "3 Cu (1 at 2.47 and 2 at 2.54 Å), 6 Ni at 2.50 to 2.55 Å and 3 Zn (1 at 2.52 and 2 at 2.53 Å) [cuboctahedron]", "Cu2": "4 Zn (1 at 2.52 and 3 at 2.54 Å), 4 Ni (1 at 2.52 and 3 at 2.53 Å) and 4 Cu (2 at 2.53 and 2 at 2.54 Å) [cuboctahedron]", "Zn": "5 Ni (1 at 2.50, 2 at 2.51 and 2 at 2.54 Å) and 7 Cu (2 at 2.52, 2 at 2.53 and 3 at 2.54 Å) [cuboctahedron]"}, "shortest_distances_of_other_pairs_Å": {"Zn–Zn": 3.59}, "lowest_mixture_of_other_formulas": [{"formula": "NiZn", "space_group": "P4/mmm", "share_of_atoms": 0.444, "formation_energy_eV_per_atom": -0.254, "structure_is_from": "the Materials Project"}, {"formula": "Cu", "share_of_atoms": 0.444}, {"formula": "Ni", "share_of_atoms": 0.111}], "energy_above_that_mixture_meV_per_atom": 47}, "notes_on_the_results": {"notes": ["No lower state came from starting with parallel or opposed spins. The first, coarse run had moments, which died in the relaxation."]}, "run_times": {"relaxation_and_ground_state": ["The learned potential PET-OMat, first guess at the structure, which DFT may not use (9 atoms): 12 s on 4 vCPUs (AMD EPYC).", "r²SCAN single point, 7 runs (9 atoms): from 13 s (320 k-points, light settings) to 42 s (320 k-points, spin-polarised, light settings) on 4 vCPUs (AMD EPYC), summing to 3.2 min.", "r²SCAN single point, 5 runs: from 14 s (9 atoms, 980 k-points) to 31 s (18 atoms, 192 k-points, spin-polarised, light settings) on 16 vCPUs (AMD EPYC), summing to 1.8 min.", "r²SCAN relaxation, 2 runs (9 atoms, 400 k-points, spin-polarised, 5 steps): 21 to 27 s each on 16 vCPUs (AMD EPYC).", "r²SCAN single point with band energies (9 atoms, 480 k-points, bands at 636 k-points): 19 s on 16 vCPUs (AMD EPYC).", "Together these used 61 vCPU-minutes."]}}